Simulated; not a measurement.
{"formula": "ScNiPd", "space_group": "C2/m", "property": "optical response and colour of a metal", "method": {"name": "r²SCAN", "program": "dft", "known_error": "In our tests on 21 metals, its reflectance near 633 nm missed the measured one by 4 percentage points in the median, but by 19 to 28 in copper, TiN and AuAl₂, and in an earlier test by 38 in VN."}, "notes": ["The spectrum is that of independent particles, without local fields or spin–orbit coupling. The free electrons' damping isn't calculated, but taken as 0.1 eV. The transitions between bands are smeared by 0.1 eV, and their lifetimes, which would smooth peaks and dips, are left out.", "A reflectance is a flat surface's at normal incidence, and the colour is that of its mirror reflection in daylight. They and ε are means over polarisations. The film is free-standing and has that mean ε, and the sunlight is AM1.5G. The sphere is far smaller than the wavelength, and a value for a range is a mean over photon energy.", "The lowest plasmon is taken as the first energy at which ε₁ rises through zero with an ε₂ under 2, or under 5 if that zero is sharp. The strongest peak of energy loss can lie far higher. Over 8 eV ε₁ often grazes zero, so the plasmon can be many eV wide, and another zero could have counted. Its energy hasn't been tested against measurement."], "values": {"unscreened_plasma_energy_of_free_electrons_eV": 4.08, "least_unscreened_plasma_energy_over_polarisations_eV": 3.35, "polarisation_of_plasmon_and_onset": "in the direction in which the crystal conducts best", "lowest_plasmon_eV": 11.23, "interband_onset_eV": null, "reflectance_percent": {"450 nm": 53, "550 nm": 54, "633 nm": 56, "650 nm": 57}, "permittivity_at_633_nm": {"ε1": -0.87, "ε2": 22}, "interband_ε2": {"0.5 eV": 33, "0.75 eV": 37, "1 eV": 34, "1.25 eV": 30, "1.5 eV": 25, "2 eV": 21, "3 eV": 14, "5 eV": 8.0}, "plasmonic_quality_−ε1/ε2_at_633_nm": 0.04, "colour_CIELAB": {"L*": 78, "a*": 1, "b*": 1, "C*": 2}, "sunlight_absorbed_by_an_opaque_piece_percent": 43, "daylight_through_a_10_nm_film_percent": 22, "width_of_hyperbolic_range_eV": 0.0, "absorption_of_a_small_sphere_in_water_um2_per_um3": {"400 to 700 nm": 14, "700 to 1350 nm": 4.9}, "mean_interband_ε2_from_800_to_2500_nm": 32}, "structure": {"cell": {"a": 8.217, "b": 4.065, "c": 5.465, "beta": 100.94}, "sites": [["Sc", "4i", 0.3439, 0, 0.214], ["Ni", "4i", 0.3308, 0, 0.6897], ["Pd", "2a", 0, 0, 0], ["Pd", "2c", 0, 0, 0.5]], "relaxed_in": "r²SCAN", "starting_structure": "a calculated one from the Alexandria database"}, "ground_state": {"method": "r²SCAN", "program": "dft", "energy_above_hull_meV_per_atom": 102, "magnetic_order": "none"}, "notes_on_the_results": {"notes": ["The free electrons' plasma energy is 4.08 eV (4.8 at 26° from a, 3.9 along b and 3.4 at 37° from c). The plasmon is given for light polarised in the direction in which the crystal conducts best. That polarisation's ε₁ first rises through zero at 1.52 eV, but with an ε₂ of 20 that is too damped to count as a plasmon. The lowest zero that is sharp, or has little loss, is the plasmon at 11.23 eV.", "Up to 8 eV, the mean ε₂ of the transitions between bands has a local peak of 39 at 0.8 eV. For light polarised in the direction in which the crystal conducts best, the ε₂ of the transitions between bands is already over 1 at 0.3 eV, the lowest energy that is looked at, so no onset is given. A clear window, in which it stays under 1 just above the plasmon, is looked for only where the plasmon lies under 5 eV.", "At 633 nm, by axis, ε is −3.7 + 27i at 42° from c, −2.4 + 20i along b and 3.5 + 20i at 31° from a. Depending on the polarisation, the reflectance runs from 51 to 61%, a contrast of 10 points.", "The absorption of a small sphere of it in water has no strong, clear peak between 0.5 and 5 eV, but rises to 65 μm² per μm³ by 5 eV. The sphere's plasmon needs ε₁ near −3.5 and a small ε₂.", "From 3.09 eV to 4.26 eV, ε₁ is negative for one polarisation and positive for another, and that is the widest of several such stretches. But to count as hyperbolic it has to be larger in size than ε₂ in both, and no such range is 0.05 eV wide. Within that stretch it comes nearest at 3.75 eV, where ε is −2.1 + 15i nearly perpendicular to the ab plane and 1.8 + 12i at 6° from a."]}, "run_times": {"this_property": ["r²SCAN single point with independent-particle optics (6 atoms, 648 k-points, 324-point k-mesh for the optics, 106 bands, k·p interpolation between the k-points): 94 s on 4 vCPUs (Intel Xeon)."]}}